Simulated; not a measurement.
{"formula": "Cu2MnGe", "space_group": "P4/mmm", "property": "altermagnetism and spin splitting", "method": {"name": "r²SCAN", "program": "dft", "known_error": "Its classing of a given order agreed with a second analysis for all 137 antiferromagnets in our tests, so it is as sure as the calculated order and structure."}, "notes": ["In the calculated order, spins are opposed in all of the Mn–Mn pairs at 3.70 Å and in none at 3.80 Å. The real crystal's pattern can be another.", "The remaining notes are on the crystal's structure and ground state.", "r²SCAN can give a metal moments that are too large, or that the real one lacks, and can choose the wrong order."], "values": {"is_altermagnet": false, "largest_spin_moment_within_a_sphere_μB": 3.59}, "structure": {"cell": {"a": 3.695, "c": 3.801}, "sites": [["Cu", "2e", 0, 0.5, 0.5], ["Mn", "1a", 0, 0, 0], ["Ge", "1c", 0.5, 0.5, 0]], "relaxed_in": "r²SCAN", "starting_structure": "a calculated one from the Alexandria database"}, "ground_state": {"method": "r²SCAN", "program": "dft", "energy_above_hull_meV_per_atom": 14, "magnetic_order": "antiferromagnetic"}, "notes_on_the_results": {"notes": ["It isn't an altermagnet, since a translation takes one spin's atoms to the other's, which makes the two spins' bands the same at every k-point. None of the orders that were searched is one."]}}